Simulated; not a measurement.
{"formula": "Mg2CdSeS2", "space_group": "Cmc2_1", "property": "point defect", "of": {"defect": "N on S's site"}, "method": {"name": "r²SCAN+rVV10 supercell at one k-point, searched from several starting structures in PBEsol, corrected for its size, and set against HSE06's band edges", "program": "VASP 6.6.1, with our DFT code for the band edges and the permittivity, and pydefect 0.10.1 for the correction", "known_error": "Twenty-four acceptors' levels were 0.26 eV from measured ones on average, and mostly too deep; formation energies were 0.5 eV off for Schottky and Frenkel pairs, nearly all in halides, and a like calculation of neutral oxygen vacancies was 0.8 eV off."}, "notes": ["Charges from +3 to −1 were calculated, in a supercell of 48 atoms whose images lie 9.7 Å apart. There, at one mean-value k-point, away from Γ, VASP relaxed 20 defect structures with PBEsol, and then, with r²SCAN+rVV10, the best at each charge that the defect held. A relaxation stops, often at its first step in the second functional, once it is predicted to gain under 4 meV more in the first or 8 meV in the second, and that gain is counted. One that runs out of steps may have up to 50 meV left. The size correction (after Kumagai and Oba) uses a static permittivity of 7.0 to 7.7 by axis.", "The remaining notes are on the crystal's structure and ground state.", "The gap in r²SCAN+rVV10 is typically 20 to 30% too narrow, by our tests."], "caution": "Some of these results are doubtful; see the notes after them.", "structure": {"cell": {"a": 12.379, "b": 7.112, "c": 6.644}, "sites": [["Mg", "8b", 0.1739, 0.1601, 0], ["Cd", "4a", 0, 0.3201, 0.4829], ["Se", "4a", 0, 0.3205, 0.8823], ["S", "8b", 0.1735, 0.1604, 0.3684]], "relaxed_in": "r²SCAN+rVV10", "starting_structure": "a calculated one from the Alexandria database"}, "values": {"host_band_gap_eV": 3.44, "stable_charges": null, "transition_levels": [{"charges": "+2/+1", "above_valence_band_eV": null, "below_conduction_band_eV": null}, {"charges": "+1/0", "above_valence_band_eV": null, "below_conduction_band_eV": null}, {"charges": "0/-1", "above_valence_band_eV": 0.87, "below_conduction_band_eV": 2.57}], "formation_energy_with_fermi_level_at_valence_band_top_eV": {"+3": 2.74, "+2": 2.53, "+1": null, "0": 2.91, "-1": 3.79}, "formation_energy_with_fermi_level_in_mid_gap_eV": 2.07, "growth_for_these_energies": {"favours_the_defect": "most", "chemical_potentials_from_elements_at_0_K_eV": {"N": -1.03, "S": -1.91}, "in_equilibrium_with": ["the phases into which the crystal would decompose, in its place", "elemental Cd", "N₂ gas at 1000 K and 1 bar", "solid CdSe from the Materials Project", "solid MgS from the Materials Project", "solid MgSe from the Materials Project"]}, "unpaired_electrons": {"+2": 1, "+1": 0, "0": 1, "-1": 0}, "capture_of_a_carrier": {"charge_before": 0, "captures": "electron", "zero_phonon_line_eV": 2.57, "relaxation_energy_eV": 0.5, "mean_phonon_energy_meV": 37, "huang_rhys_factor": 13.6, "classical_barrier_to_nonradiative_capture_eV": 2.1, "emission_peak_if_radiative_eV": 2.06, "emission_width_at_300_K_eV": 0.41}}, "ground_state": {"method": "r²SCAN+rVV10", "program": "our DFT code", "energy_above_hull_meV_per_atom": 59, "magnetic_order": "none"}, "notes_on_the_results": {"notes": ["Aligned by the mean electrostatic potential, HSE06's valence-band top lies 0.37 eV below r²SCAN+rVV10's, and its conduction-band bottom 0.14 eV above r²SCAN+rVV10's, whose gap is 2.93 eV with the supercell's settings. Unless it is said below, a deep level stays put while those edges move, so its depth changes by that edge's shift.", "At a charge of −1, it has 3 Mg at 2.01 Å and 1 Cd at 2.19 Å, where S had 3 Mg at 2.44 Å and 1 Cd at 2.55 Å. At a charge of 0, with one unpaired electron and 70% of the atoms' spin on one N, it has 3 Mg at 2.11 Å and 1 Cd at 2.27 Å, where S had 3 Mg at 2.44 Å and 1 Cd at 2.55 Å. At a charge of +2, with one unpaired electron and 79% of the atoms' spin on one N, it has 1 S at 1.72 Å and 2 Mg at 2.06 to 2.10 Å, where S had 3 Mg at 2.44 Å and 1 Cd at 2.55 Å (of which 1 Mg is now 4.13 Å away and 1 Cd is now 4.15 Å away), and lies 1.5 Å off the site, and one Mg atom has moved 1.0 Å off its site.", "At a charge of +3 it or the atoms near it can rearrange, but the best such structure that was found misses being stable by 0.21 eV where it comes nearest: it has 1 S at 1.69 Å, 2 Mg at 2.08 Å and 1 Cd at 2.34 Å, where S had 3 Mg at 2.44 Å and 1 Cd at 2.55 Å (of which 1 Mg is now 3.95 Å away), and lies 0.8 Å off the site, and one S atom has moved 2.2 Å towards the defect's site, and one S and one Se have formed a bond of 2.32 Å.", "These energies put the crystal 59 meV per atom above its competing phases of other formulas, so it is taken as level with them, which narrows the chemical potentials' range or fixes them.", "At a charge of 0 the defect can capture an electron from the conduction-band bottom, which frees 2.57 eV. The atoms then move, by 3.1 amu^½ Å in mass-weighted distance, and give 0.50 eV to phonons, so the emission peaks at 2.06 eV. Of that relaxation, 0.15 eV is the correction for the cell's size, mostly for the ions' polarisation beyond it. The motion and its forces are only those within the cell. By the forces that set off that motion, the phonons' mean energy is 37 meV, and so the Huang–Rhys factor is 14. That makes the band 0.32 eV wide at half its height in the cold, and 0.41 eV at 300 K. The two states' parabolas cross 2.1 eV up, which is the classical barrier to capture without light. Any error in HSE06's gap passes into these energies. Stiff modes rule the phonons' mean energy, so the Huang–Rhys factor is a lower bound. In our tests in GaN, this method's emission peaks were 0.15 to 0.9 eV too low.", "At a charge of +3 at least one starting structure didn't settle, or rearranged the whole cell, and is left out.", "The closed shell at a charge of +1 came out unstable beside a stable open one, from whose structure it wasn't started. So a lower form or spin of it may have been missed, and its energy and levels aren't settled.", "These numbers aren't settled, and are only for information. The charges that came out stable are +2, 0 and −1. With the Fermi level at the valence-band top, the formation energy came out at 3.49 eV at a charge of +1. Counted from the valence-band top, the runs put the level (+2/0) at 0.19 eV.", "N₂ is taken as no richer than at 1000 K and 1 bar, and all else is at 0 K. No growth is in equilibrium with so unstable a crystal. Its own atoms' chemical potentials are on average 0.06 eV higher than those that are used, and one element's may be many times that, which would shift the formation energies, but not the levels.", "The size correction reaches 1.6 eV, so the energy at a charge of +3 is less sure. Its structure at a charge of +1 isn't described here, and may differ by bonds that are broken or made. Only the nearest neighbours are listed, so longer bonds may be left out. HSE06 often makes so wide a gap too narrow, by a few tenths of an eV or, in the widest, by over 2 eV, so levels may lie further from one edge or both than is given, and one just inside the true gap may be missed. The edges' error also passes into the formation energies of charged states, and of those with a shallow or localised carrier."]}, "run_times": {"this_property": ["Our DFT code, r²SCAN single point, 2 runs (12 atoms): 8 s (36 k-points) and 43 s (128 k-points) on 4 vCPUs.", "Our DFT code, r²SCAN single point with band energies, 3 runs (12 atoms): from 18 s (36 k-points, bands at 4 k-points) to 36 s (36 k-points, bands at 63 k-points) on 4 vCPUs (Intel Xeon), summing to 77 s.", "Our DFT code, HSE06 single point with band energies (12 atoms, 36 k-points, bands at 1 k-point): 70 s on 16 vCPUs (Intel Xeon).", "Our DFT code, r²SCAN DFPT Γ-point phonons, permittivity and Born charges with their ground state (12 atoms, 72 k-points, further k-points of its own for the field's response): 35 s on 16 vCPUs (AMD EPYC).", "pydefect, finite-size charge corrections, 24 runs: 2 to 4 s each on 4 vCPUs, summing to 57 s.", "Its runs, timed or not, include those on the perfect crystal, and any on an element, but not those behind its hull of competing phases."]}}